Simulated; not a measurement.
{"formula": "Na4Ce3SnS8", "space_group": "R-3m", "property": "relaxed structure and formation energy", "method": {"name": "r²SCAN", "program": "dft", "known_error": "On compounds other than oxides and halides in our tests, it missed measured formation enthalpies by 0.06 eV per atom and volumes by 1.6% on average. Its competing phases and elements may have used any of our builds. Put on one zero, their energies agreed within 0.13 meV per atom in nine of ten, but about one magnetic run in fifty ended in another state."}, "notes": ["A learned potential took the relaxation's first steps, and DFT finished it. No distortion of lower symmetry was looked for, except any that an order of spins or orbitals brings, so the crystal may be unstable against one.", "The values with spin–orbit coupling rest on a further run, with no atom moved and the spins started along c. All the others leave it out.", "The hull is built from a list of measured and predicted phases of these elements, in the same method. Most of those were relaxed by a learned potential and then loosely by DFT, which in a few left the potential's cell as it was.", "The states at the Fermi level are averaged over about 0.1 eV.", "A label such as Na1 counts that element's sites, in the structure's order.", "The formation energy is relative to bcc Na, fcc Ce, grey Sn and orthorhombic S₈.", "Our list of phases has no other structure of this formula, so none was compared.", "r²SCAN leaves the 4f electron of trivalent Ce at the Fermi level, which can make an insulator a metal. A partly filled 4f shell has several states in r²SCAN, and a calculation can end in one that is up to 0.1 eV per atom above the lowest.", "r²SCAN can give a metal moments that are too large, or that the real one lacks, and can choose the wrong order.", "The moment on Ce is the spin alone, without the orbital moment, which opposes the spin and is usually larger."], "caution": "Some of these results are doubtful; see the notes after them.", "values": {"formation_energy_eV_per_atom": -1.778, "energy_above_hull_meV_per_atom": 17, "cohesive_energy_eV_per_atom": 4.47, "band_gap_eV": 0.0, "states_at_fermi_level_per_eV_per_atom": 0.98, "unenhanced_sommerfeld_coefficient_mJ_per_K2_per_mol_of_atoms": 2.31, "density_g_per_cm3": 3.79, "volume_Å3_per_atom": 24.33, "magnetic_order": "ferrimagnetic", "kind_of_order_is_decided_in_this_method": false, "net_moment_μB_per_formula_unit": 0.67, "formation_energy_with_spin_orbit_eV_per_atom": -1.777, "band_gap_with_spin_orbit_eV": 0.0, "states_at_fermi_level_with_spin_orbit_per_eV_per_atom": 0.95, "dimensions_of_bonding": 3, "is_polar": false, "nearest_neighbours_Å": {"Ce–S": 2.81, "Sn–S": 2.88, "Na–S": 2.92}, "neighbours": {"Na1": "6 S at 2.92 Å [NaS₆ octahedron]", "Na2": "6 S (2 at 2.95 and 4 at 2.99 Å) [NaS₆ octahedron]", "Ce": "6 S (4 at 2.81 and 2 at 2.84 Å) [CeS₆ octahedron, angles 86 to 94°]", "Sn": "6 S at 2.88 Å [SnS₆ octahedron, angles 85 to 95°]", "S1": "3 Ce at 2.84 Å and 3 Na at 2.95 Å", "S2": "2 Ce at 2.81 Å, 1 Sn at 2.88 Å and 3 Na (1 at 2.92 and 2 at 2.99 Å)"}, "lowest_mixture_of_other_formulas": [{"formula": "NaCeS2", "space_group": "R-3m", "share_of_atoms": 0.75, "formation_energy_eV_per_atom": -2.094, "structure_is_from": "the Materials Project"}, {"formula": "Na2SnS3", "space_group": "C2/c", "share_of_atoms": 0.188, "formation_energy_eV_per_atom": -1.033, "structure_is_by_analogy": true}, {"formula": "SnS", "space_group": "Pnma", "share_of_atoms": 0.062, "formation_energy_eV_per_atom": -0.488, "structure_is_from": "the Materials Project"}], "energy_above_that_mixture_meV_per_atom": 17}, "structure": {"cell": {"a": 8.278, "c": 19.681}, "sites": [["Na", "3a", 0, 0, 0], ["Na", "9e", 0.5, 0, 0], ["Ce", "9d", 0.5, 0, 0.5], ["Sn", "3b", 0, 0, 0.5], ["S", "6c", 0, 0, 0.2451], ["S", "18h", 0.1625, 0.8375, 0.0896]], "relaxed_in": "r²SCAN", "before_relaxation": {"source": "a calculated one from the Alexandria database", "space_group": "R-3m", "cell": {"a": 8.293, "c": 19.794}, "sites": [["Na", "3a", 0, 0, 0], ["Na", "9e", 0.5, 0, 0], ["Ce", "9d", 0.5, 0, 0.5], ["Sn", "3b", 0, 0, 0.5], ["S", "6c", 0, 0, 0.2442], ["S", "18h", 0.162, 0.838, 0.0903]]}}, "notes_on_the_results": {"notes": ["Through its 6 S, Na1 shares edges with 6 Na and 6 Ce, and corners with 6 Sn. Through its 6 S, Na2 shares edges with 6 Na, 4 Ce and 2 Sn, and corners with 6 Ce. Through its 6 S, Ce shares edges with 6 Na, 4 Ce and 2 Sn, and corners with 6 Na. Through its 6 S, Sn shares edges with 6 Na and 6 Ce, and corners with 6 Na.", "The magnetic order is undecided, since the lowest states are too close to rank with confidence.", "The magnetic order is in doubt, since the runs that ranked the orders may have filled the orbitals differently.", "Any gap is under 0.05 eV. Its Fermi level lies less than 0.1 eV below a gap of about 0.7 eV, with 1 hole between them for every 16 atoms."]}, "run_times": {"relaxation_and_ground_state": ["The learned potential PET-MAD, first guess at the structure, which DFT may not use (16 atoms): 13 s on 4 vCPUs (AMD EPYC).", "r²SCAN single point (16 atoms, 3×3×3 k-mesh, spin-polarised): 61 s on 4 vCPUs (Intel Xeon).", "r²SCAN single point, 6 runs (spin-polarised): from 21 s (16 atoms, 128 k-points, light settings) to 13 min (32 atoms, 64 k-points, light settings) on 16 vCPUs (Intel Xeon), summing to 17 min.", "r²SCAN relaxation (16 atoms, 5×5×5 k-mesh, spin-polarised, 5 steps): 2.2 min on 16 vCPUs (Intel Xeon).", "r²SCAN single point (16 atoms, 108 k-points, light settings): 16 s on 4 vCPUs (Intel Xeon).", "r²SCAN single point, 5 runs (spin-polarised): from 15 s (16 atoms, 108 k-points, light settings) to 6.7 min (32 atoms, 256 k-points) on 16 vCPUs (Intel Xeon), summing to 10 min.", "r²SCAN relaxation, 2 runs (spin-polarised): 1.9 min (16 atoms, 8×8×8 k-mesh, 4 steps) and 6.1 min (32 atoms, 256 k-points, 5 steps) on 16 vCPUs (Intel Xeon).", "r²SCAN single point with band energies, 2 runs (16 atoms, 8×8×8 k-mesh, spin-polarised): 92 s (bands at 18 k-points) and 2.3 min (bands at 150 k-points) on 16 vCPUs (Intel Xeon).", "r²SCAN single point with density of states (16 atoms, 48 k-points, 384-point k-mesh for the density of states, spin-polarised): 37 s on 16 vCPUs (Intel Xeon).", "r²SCAN+SOC single point with density of states (16 atoms, 48 k-points, 384-point k-mesh for the density of states): 96 s on 16 vCPUs (Intel Xeon).", "Together these used 12 vCPU-hours."]}}